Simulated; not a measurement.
{"formula": "TlCr2PaO8", "space_group": "C2/m", "property": "band gap", "method": {"name": "HSE06, without phonons or spin–orbit coupling, but for the values that name the coupling", "program": "dft", "known_error": "In our tests on 44 magnetic insulators of 3d metals, HSE06 missed the measured gap, mostly an edge of absorption, by 0.7 eV on average, and was usually too wide."}, "notes": ["The least direct gap is taken within one spin.", "HSE06's band edges were sought on its k-mesh, at points where the ground state's bands lie at or near their edges, and where its own levels pointed to a narrower gap. So a place that symmetry doesn't fix is usually taken from those bands, and is only rough.", "HSE06 can hold up moments and open a false gap in a compound that is really a metal, as many with one d electron or a mixed valence are.", "That is with the moments along c, and is only an estimate, since a magnet's band edges may be other states in the two methods.", "Coordinates of k are in the reciprocal axes of the conventional cell.", "The remaining notes are on the crystal's structure and ground state.", "Few compounds of Pa have been made, so a missing competing phase is likelier than usual.", "r²SCAN can choose the wrong magnetic order, or give one to a crystal that really has none."], "caution": "The crystal's structure or ground state is in some doubt; see the notes after the results.", "structure": {"cell": {"a": 10.07, "b": 5.703, "c": 7.647, "beta": 91.32}, "sites": [["Tl", "2a", 0, 0, 0], ["Cr", "4i", 0.3329, 0, 0.2459], ["Pa", "2c", 0, 0, 0.5], ["O", "4i", 0.1831, 0, 0.3428], ["O", "4i", 0.3328, 0, 0.0377], ["O", "8j", 0.0755, 0.2585, 0.6776]], "relaxed_in": "r²SCAN", "starting_structure": "a calculated one from the Alexandria database"}, "values": {"band_gap_eV": 2.05, "gap_type": "indirect", "valence_top_at": "near k = (0.03, 0.58, 0.05)", "conduction_bottom_at": "Γ", "least_direct_gap_eV": 2.35, "least_direct_gap_at": "zone-boundary point k = (0.5, 0.5, 0)", "band_gap_with_spin_orbit_eV": 2.05, "sizes_of_the_largest_moments_within_atomic_spheres_μB": {"Cr": 0.75}}, "ground_state": {"method": "r²SCAN", "program": "dft", "energy_above_hull_meV_per_atom": 122, "band_gap_eV": 0.19, "band_gap_with_spin_orbit_eV": 0.19, "magnetic_order": "ferromagnetic", "kind_of_order_is_decided_in_this_method": false}, "notes_on_the_results": {"notes": ["Both edges belong to the majority spin.", "Spin–orbit coupling doesn't change the gap in r²SCAN on this structure, and so is taken not to change HSE06's.", "The coupling changes the ground state's gap by at most a third, and on average narrows its direct gaps by under a third of the least one, so the bands are taken not to be inverted by it.", "The remaining notes are on the crystal's structure and ground state.", "The crystal's relaxation began in space group P-3m1 with 12 atoms in the primitive cell, and didn't keep that symmetry.", "The magnetic order is undecided, since the lowest states are too close to rank with confidence.", "The gap depends on the order: in r²SCAN and on the same k-points, another state, with opposed spins and no net moment, has a gap that is 0.27 eV wider."]}, "run_times": {"this_property": ["HSE06 single point with band energies, 2 runs (12 atoms, 36 k-points, spin-polarised): 2.3 min (bands at 4 k-points) and 4.1 min (bands at 8 k-points) on 16 vCPUs (Intel Xeon)."]}}